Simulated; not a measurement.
{"formula": "Na2Sc2RuO6", "space_group": "C2/m", "property": "magnetic ground state among collinear orders", "method": {"name": "r²SCAN", "program": "dft", "known_error": "On insulators without a U in our tests, it told rightly whether a magnet has a net moment or is an antiferromagnet in 124 of 135, missed measured ordered moments by 0.4 μB on average, and gave an order to 9 of 22 that really have none. Its competing phases and elements may have used any of our builds. Put on one zero, their energies agreed within 0.13 meV per atom in nine of ten, but about one magnetic run in fifty ended in another state."}, "notes": ["The moments are spins alone, and a site's is that within a sphere whose radius is about 0.4 of its atom's shortest bond. That holds only a third to three quarters of a 4d or 5d ion's spin.", "A label such as O1 counts that element's sites, in the structure's order."], "caution": "Some of these results are doubtful; see the notes after them.", "values": {"magnetic_order": "antiferromagnetic", "kind_of_order_is_decided_in_this_method": true, "net_moment_μB_per_formula_unit": 0.0, "site_moments_μB": {"Ru": [1.16, -1.16], "O1": [0.03, -0.03], "O2": [0.13, -0.13, 0.03, -0.03]}, "list_of_orders_from_another_structure_or_filling": [{"order": "the ground state's order (spins opposed in half of the Ru–Ru pairs at 5.34 Å and none at 5.76 Å)", "energy_meV_per_magnetic_atom": -1.8}, {"order": "spins opposed in half of the Ru–Ru pairs at 5.34 Å and all at 5.76 Å", "energy_meV_per_magnetic_atom": -1.1}, {"order": "spins opposed in all of the Ru–Ru pairs at 5.34 Å and all at 5.76 Å", "energy_meV_per_magnetic_atom": -1.1}, {"order": "spins opposed in all of the Ru–Ru pairs at 5.34 Å and none at 5.76 Å", "energy_meV_per_magnetic_atom": -0.5}, {"order": "parallel spins", "energy_meV_per_magnetic_atom": 0}]}, "structure": {"cell": {"a": 5.385, "b": 9.252, "c": 5.754, "beta": 107.53}, "sites": [["Na", "4g", 0, 0.162, 0], ["Sc", "4h", 0, 0.3371, 0.5], ["Ru", "2c", 0, 0, 0.5], ["O", "4i", 0.2573, 0, 0.3007], ["O", "8j", 0.2183, 0.1634, 0.6938]], "relaxed_in": "r²SCAN", "starting_structure": "a calculated one from the Alexandria database"}, "ground_state": {"method": "r²SCAN", "program": "dft", "energy_above_hull_meV_per_atom": 51}, "notes_on_the_results": {"notes": ["By their coarse meshes of k-points, the list's energies can be several meV off.", "The runs in the list of orders had another structure, spin state or filling of the orbitals than the ground state, so their energies don't measure the coupling of its spins.", "Spins are opposed in half of the Ru–Ru pairs at 5.35 Å and in all at 5.39 Å. The spins form alternating (110) layers, 4.5 Å apart.", "This is the lowest state found from seven collinear starts. The list's distances and energies, per Ru, are from rougher runs with fewer k-points, on the structure to which parallel spins first relaxed. With the two compared states relaxed and with the full k-points, this state lies 1.5 meV per Ru below parallel spins. The list leaves out further states, from −0.5 up.", "Parallel spins gain 81 meV per Ru by a distortion that changes the crystal's symmetry, to which an opposed order led, and the comparison allows for that.", "In its magnetic order, a distortion shifts atoms by up to 0.05 Å, which is averaged out in the structure that is given. Before that averaging, Ru has 6 O (2 at 1.98, 2 at 2.05 and 2 at 2.08 Å).", "Without a U, the gap in r²SCAN of a compound with moments on an open d shell can be several times too narrow.", "The ground state leaves out spin–orbit coupling, which is strong on Ru, and can change or remove the moments, and with them the order and any gap."]}}